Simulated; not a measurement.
{"film": "amorphous In–Al–Zn oxide (In:Al:Zn = 3:1:2)", "defect": "one H in an oxygen vacancy", "series": "Single H atoms in oxygen vacancies in amorphous In–Al–Zn oxide (In:Al:Zn = 3:1:2), from site to site", "method": "Plane-wave PAW DFT in our DFT code, at the one k-point (¼, ¼, ¼) and at the film's own fixed lattice. r²SCAN found the structures, with the middle of a smooth cutoff at 330 eV in the searches and then at 540 eV. HSE06, DD-PBE0 and HISS are single points at those structures, at 510 eV. DD-PBE0 has 1/ε∞ = 0.274 of exact exchange, by the film's calculated ε∞, and HISS is a double range-separated hybrid. An even number of electrons was relaxed without spin, and then tested for a lower magnetic state in r²SCAN, but in the hybrids only at saddles with a narrow gap. \"HSE06, relaxed\" is no single point, but has each structure converged again in HSE06. At each charge DFT relaxed starting structures about the site, and for a full shell that stayed there a learned potential proposed more. The lowest form at the site was taken, which needn't be the lowest in the cell. Where hops were searched, it then settled, step by step, into any lower minimum that it reaches with its electrons kept, either over less than 0.2 eV or, if that minimum is no hop away, by a way no higher than its lowest hop. Values are for the settled form unless they say otherwise. Only forms with the H on metal were searched, and a hydroxyl beside trapped electrons may lie lower, as one did by 1.1 eV in r²SCAN in a cell of amorphous SnO₂. Further electrons count as the defect's if a metal within 4.2 Å of the H has a good share of them, so their trap may be a new bond beside it. Some starts at −1 moved metals, an O or the H by 1 to 3 Å to make room for one, and how fast such a form arises is unknown. The learned potential followed up only the first round of those starts, and only where that gave a new or lower form. A formation energy has the Fermi level at the conduction edge, counts O from ½O₂ and H from ½H₂ at rest, and has Kumagai and Oba's correction for a charge's images. A level (q/q′) is the Fermi level at which those charges tie. Levels are counted from the same method's conduction edge in the perfect cell, with its atoms at rest, so a negative one is in the gap and a positive one in the band. That edge is at Γ, from a 2×2×2 mesh. Electrons that spread over more than a quarter of the atoms are the band's, and give no value. Atoms' shares and charges, lengths and harmonic wavenumbers are r²SCAN's. A free energy adds the ideal gas and three modes for each atom that comes or goes, and no other change in the film's vibrations or edges. To see whether the glass itself had relaxed, each full shell's form was undone, with any missing O put back in the best of up to 25 holes. A form one hop away wasn't, and may include such a gain. It's the end of one of the lowest few hops, and others may end lower. A metal counts as bonded to O and to H within 2.65 and 2.45 Å for In, 2.35 and 2.2 Å for Al and 2.5 and 2.25 Å for Zn. A bond to O is broken or made if it passes that by 0.15 Å on both sides. Coordinates are in Å from the O, the vacant site, the H or the middle of two H.", "film's_making": "The film is modelled by 6 cubic and periodic cells of 154 atoms, with no surface and no hydrogen of their own. They're fully oxidised (In at +3, Al at +3, Zn at +2), so no cation dopes them, and they have no carriers. A learned potential cooled each from a melt, at 30 K/ps from 1,900 to 700 K, at no pressure. Its cations began mixed at random, and cells so small can't show whether they would separate. r²SCAN relaxed the cells to zero pressure, though a cube keeps a shear stress, mostly of 1 to 2 GPa, and aged them: it put a vacancy (neutral, and +2) or a proton at each O, or a hydride beside each metal atom, relaxed, undid that and relaxed again, and kept forms that were over 0.04 eV lower with no O–O or metal–metal bond. A wider search can still find lower ones. A sputtered or ALD film isn't made so, and its structure may differ.", "known_errors": "A random sample of defects was repeated, across some tens of amorphous oxides of In or Sn with various other cations. At the same structures, 34 r²SCAN levels differed in VASP by 0.03 eV, and 70 formation energies by 0.05 (root mean squares; 2 and 4% of the gap). From each method's conduction edge, 136 levels lay on average 0.53 eV higher in r²SCAN than in the RPA with G₀W₀'s edge, and 0.38 higher in HSE06 (20 and 14% of G₀W₀'s gap). DD-PBE0's and HISS's differed from the RPA's by 2 and 4% of it (root mean squares), though their gaps are 19 and 23% wider. None of those was a one-electron level, or that of a hydroxyl's own search. The following tests are of the same methods in amorphous In–Ga–Zn oxides, and not in this film. At 34 sites r²SCAN's search was repeated with twice the effort and another seed. Of their 60 forms, 49 kept their energy within 0.05 eV. Seven came out lower, by up to 0.4 eV (about 30% of r²SCAN's gap), and four higher, by up to 0.75. Forms in five compositions were relaxed again in cells eight times as large, in r²SCAN at the lower cutoff and with no new search. Some bare vacancies then gave their electrons to the band, and fell by 0.4 to 1.5 eV (30% of r²SCAN's gap or more), so the small cell can hold forms that a film wouldn't. They were all three neutral ones whose filled level lay within 0.3 eV of the conduction edge, three of 13 from there to 0.7, and seven of nine at +1 within 0.6, but none of 13 deeper forms. With electrons kept at the defect, 39 levels moved by 0.05 eV (root mean square; 4% of that gap), and 81 formation energies by 0.06, but 20 others, in which more than five atoms move over 0.5 Å, by 0.18 (15%). Those tests were made before starts that rearrange the film were added at −1. With about twice the starts, that form's energy then stayed within 0.05 eV at 11 of 16 sites, fell at two, by up to 0.7 eV (about half of r²SCAN's gap), and rose at three, by up to 0.5. In cells eight times as large, 20 forms with two electrons trapped beside one H were relaxed again too. Five of the nine whose filled level lay over r²SCAN's conduction edge or within 0.3 eV of it gave them to the band, but none of 11 deeper ones. With their electrons kept, their levels moved by 0.05 eV (root mean square; 3% of r²SCAN's gap).", "lab_check": "Nothing that this method gives for defects in this film has been checked against measurements. Against six measured amorphous oxides with Sn or Mg, HSE06's gaps were on average 31% too narrow, and HISS's and DD-PBE0's 12 and 15% off (root mean squares). What follows is of the same method in oxides of In, Ga and Zn alone. We found no measured thermodynamic level or formation energy of this defect in an amorphous film, so those and their trends with composition are unchecked. In crystalline ZnO, r²SCAN makes H on an O site a shallow donor, as is observed. Five of hydrogen's harmonic wavenumbers in crystalline ZnO and In₂O₃ were 5.3% from measured ones in r²SCAN (root mean square, with the stretches' anharmonicity taken out), which just misses our bar of 5%. This defect's two were 8% low and 5% high. HSE06's gap of amorphous InGaZnO₄ is 21% under measured ones, and DD-PBE0's and HISS's are 8 to 9% over.", "cell": {"atoms": "In33 Al11 Zn22 O88", "side_Å": 12.61, "film's_density_g/cm³": 5.88}, "site": "cell 5, site 128 (In3), an O that was chosen at random, apart from its cell's others", "that_O_in_the_perfect_film": {"its_metals_(and_how_many_O_each_has)": "In at 2.06 Å (4 O), In at 2.06 Å (5 O), In at 2.14 Å (6 O)", "Bader_charge_e": -1.28, "electron's_potential_energy_over_the_mean_at_O_eV": 0.35, "atoms_within_3.5_Å_xyz": "O 0.00 0.00 0.00; In 0.99 1.22 1.33; In -0.65 -1.89 0.51; In -0.34 0.89 -1.92; O 1.78 1.21 -1.96; O -1.20 2.54 -0.90; O -2.11 -1.78 -1.10; O 0.23 -0.99 -2.82; O -0.05 0.44 3.03; O 1.00 -2.22 1.88; O 2.72 0.28 1.74; O -1.81 -1.53 2.24; O -2.63 1.14 1.77; Al -1.79 0.12 2.91; Zn 2.78 -1.67 1.17; O 0.05 3.00 1.74"}, "cell's_gap_eV": {"r²SCAN": 1.46, "HSE06": 2.54, "DD-PBE0": 3.46, "HISS": 3.43, "HSE06, relaxed": 2.64}, "calculated_static_permittivity_in_the_correction": 13.8, "charges": [{"charge": "+1", "starting_structures": "28", "hydrogen_is": "H on metal", "hydrogen": [{"nearest_O_Å": 2.561, "its_metals": "In at 1.85 Å (4 O), In at 1.97 Å (4 O)", "Bader_charge_e": -0.45}], "from_the_chosen_site_Å": 0.29, "film's_change": {"furthest_move": "O by 0.81 Å", "move_over_0.5_Å": "1 O and 1 Zn", "bonds_broken": "1 Zn–O", "bonds_made": "1 In–O and 1 Zn–O"}, "atoms_within_3.5_Å_xyz": "H 0.00 0.00 0.00; In -0.61 -1.71 0.38; In 1.07 1.46 0.78; O 1.65 1.40 -1.37; In -0.22 1.35 -2.38; O 0.03 0.68 2.71; O -2.01 -1.52 -1.26; O 1.05 -2.04 1.72; O -1.19 2.59 -1.01; O -1.74 -1.32 2.10; O 0.30 -0.63 -2.98; O 2.71 0.50 1.54; Al -1.71 0.35 2.71; O -2.56 1.33 1.55; Zn 2.84 -1.48 1.02", "H's_wavenumbers_cm⁻¹": [1505, 851, 532], "formation_energy_eV": {"r²SCAN": 2.69, "HSE06": 2.76, "DD-PBE0": 3.2, "HISS": 3.45, "HSE06, relaxed": 2.83}, "of_which_the_images'_correction_in_r²SCAN_eV": 0.1, "to_add_for_a_free_energy_eV": {"for its H, against 0.05 bar of H₂": {"100 °C": 0.29}, "note": "Those two gases can't be in equilibrium together. In H₂, water sets a far lower potential for O, which wasn't calculated."}}, {"charge": "0", "starting_structures": "3, of which 3 gave electrons to the conduction band", "no_form": "r²SCAN found none here, and the hybrids weren't tried."}, {"charge": "−1", "starting_structures": "65, of which 40 gave electrons to the conduction band, 4 went to another place or bonding and 1 trapped their charge elsewhere in the film", "hydrogen_is": "H on metal", "hydrogen": [{"nearest_O_Å": 2.597, "its_metals": "In at 1.80 Å (4 O), In at 2.38 Å (4 O)", "Bader_charge_e": -0.47}], "trapped_electrons": {"of_the_highest_filled_level": "In with 3 O has 19% (and gains 0.64 e), In with 4 O has 15% (and gains 0.53 e)", "closest_of_those_metals": "In–In at 2.70 Å, against 4.43 in the perfect film"}, "from_the_chosen_site_Å": 0.82, "film's_change": {"furthest_move": "In by 1.67 Å", "move_over_0.5_Å": "2 In, 1 Zn and 3 O", "bonds_broken": "3 In–O and 2 Zn–O", "bonds_made": "2 In–O and 1 Zn–O"}, "atoms_within_3.5_Å_xyz": "H 0.00 0.00 0.00; In 1.47 0.79 0.66; In 0.04 -2.38 0.11; O -2.10 0.73 1.34; O 0.53 0.00 2.58; O 2.08 0.63 -1.59; O -0.65 2.21 -1.39; Al -1.20 -0.32 2.43; In 0.28 0.89 -2.73; O -1.21 -1.97 1.77; In -1.37 2.51 0.57; O 0.62 2.60 1.28; In 1.89 -1.63 -1.71; O -1.57 -2.15 -1.53; O 3.16 -0.21 1.19", "H's_wavenumbers_cm⁻¹": [1496, 789, 632], "trapped_electrons'_Kohn–Sham_level_eV": {"r²SCAN": -0.11, "HSE06": -0.67, "DD-PBE0": -1.5, "HISS": -1.17, "HSE06, relaxed": -0.85}, "formation_energy_eV": {"r²SCAN": 4.64, "HSE06": 4.3, "DD-PBE0": 3.97, "HISS": 4.4, "HSE06, relaxed": 4.26}, "of_which_the_images'_correction_in_r²SCAN_eV": 0.07, "to_add_for_a_free_energy_eV": {"note": "Those two gases can't be in equilibrium together. In H₂, water sets a far lower potential for O, which wasn't calculated."}}], "level_(+1/−1)_from_the_conduction_edge_eV": {"r²SCAN": 0.98, "HSE06": 0.77, "DD-PBE0": 0.38, "HISS": 0.48, "HSE06, relaxed": 0.71}, "stable_charge_at_the_conduction_edge,_before_any_hop": {"r²SCAN": "+1", "HSE06": "+1", "DD-PBE0": "+1", "HISS": "+1", "HSE06, relaxed": "+1"}, "those_methods_agree_on_it": true, "formation_energy_of_this_site's_vacancy_with_no_H,_before_any_settling_elsewhere,_by_charge_eV": {"+2": {"r²SCAN": 3.18, "HSE06": 3.44, "DD-PBE0": 4.3, "HISS": 4.61, "HSE06, relaxed": 3.55}, "0": {"r²SCAN": 3.28, "HSE06": 3.15, "DD-PBE0": 3.23, "HISS": 3.72, "HSE06, relaxed": 3.16}}, "energy_of_filling_it_from_H₂,_for_each_H,_with_electrons_at_the_conduction_edge_eV": {"from charge 0 to +1": {"r²SCAN": -0.59, "HSE06": -0.38, "DD-PBE0": -0.03, "HISS": -0.28, "HSE06, relaxed": -0.34}, "from charge +2 to +1": {"r²SCAN": -0.49, "HSE06": -0.68, "DD-PBE0": -1.11, "HISS": -1.16, "HSE06, relaxed": -0.72}}, "notes": ["At charge −1, in r²SCAN, the highest filled level lies over the conduction edge or within 0.3 eV of it, so in a larger cell the band may take its electrons."], "note_on_the_runs": "A run of rough relaxations has up to four, with the time of all and the steps of the longest.", "run_times": ["rough r²SCAN relaxations of a search, in our DFT code, 37 runs (154 atoms): 94 to 2,188 s each on 4 vCPUs (AMD EPYC, Intel Xeon).", "relaxations with a learned potential, and not DFT, 2 runs (154 atoms): 5 s each on one shared H100.", "r²SCAN relaxation and single point, in our DFT code, 3 runs (154 atoms): 190 to 311 s each on 8 vCPUs (AMD EPYC, Intel Xeon).", "single points in HSE06, DD-PBE0, HISS, with the search for lower states, in our DFT code, 3 runs (154 atoms): 38 to 62 s each on one H100.", "HSE06 relaxation and single point, in our DFT code, 3 runs (154 atoms): 26 to 33 s each on one H100.", "r²SCAN force constants by finite differences, in our DFT code, 3 runs (154 atoms): 177 to 400 s each on 8 vCPUs (AMD EPYC, Intel Xeon).", "the molecule O₂ in each method, in our DFT code (2 atoms): 195 s on 8 vCPUs (AMD EPYC).", "the molecule H₂ in each method, in our DFT code (2 atoms): 158 s on 8 vCPUs (AMD EPYC).", "single points in r²SCAN, HSE06, DD-PBE0, HISS, with the search for lower states, in our DFT code (154 atoms): 115 s on one H100.", "single points in HSE06, with the search for lower states, in our DFT code (154 atoms): 33 s on one H100."]}